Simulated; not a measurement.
{"material": "Au(111) on Sr-ended SrZrO₃(101) (orthorhombic perovskite structure)", "family": "metal films on oxides and halides", "design": {"metal": "Au(111)", "substrate": "SrZrO3(101):Sr"}, "interface": "Au(111) on Sr-ended SrZrO₃(101) (orthorhombic perovskite structure)", "metal_structure": "fcc", "model": "A clean film on a clean face, at 0 K. It is strained to a common cell with at least six of its atoms to a layer, and never to a smaller one or a multiple of that, even where the two lattices match, so it usually meets the face at many different sites. The work of adhesion is the work to part them, or twice the metal's surface energy if that is less. The contact angle follows from it by the Young–Dupré equation.", "method": "r²SCAN+rVV10 with PAW at 450 eV, in the DFT code. The learned potential PET-MAD searched for the face's reconstruction and the film's placing, and DFT relaxed the lowest that it found, with the ceramic's lower half held and the film's outer layers rigid. There is no dipole correction. Each material's crystal and surface energy, and an insulator's band edges, were calculated once beforehand, and aren't among this design's timed runs.", "check_against_measurements": {"summary": "The work of adhesion was compared with published wetting, mostly read at second hand (Harding 1970, Ogino 1973, Li 1992, Gladkikh 2015, and others). Nearly all is of liquid drops, whose works were divided by 0.78, the median ratio of the liquids' measured tensions to the calculated surface energies. On 46 pairs, changes were 0.73 J/m² off, against 0.84 for predicting none, but changes of substrate alone were no better than predicting none, and Fe, Co and Ni on silica came out about 1 J/m² too low. So the least change is supported only for a change of metal. A single contact angle, fitted to all pairs, does better, at 0.60. Pairs that reacted in the laboratory were left out, though some are allowed here, such as Ti on MgO. The angle was not scored, and the height and the barrier are unchecked. Three pairs that were found later, on Y₂O₃ and BaTiO₃, were missed by 0.4 to 0.6 J/m², and leave those figures nearly as they are. Only 16 of the listed crystals were compared, so the rest are unchecked, as are films of Sb, Bi and compounds.", "properties": {"work of adhesion": {"bar": "missed, with an error in a change of 0.73 J/m² where at most 0.45 was allowed, and 73% of signs right where 80% were needed", "least_change_taken_as_resolved": "0.8 J/m²"}}, "failed": {"a work of adhesion's change between two substrates": "an error in a change of 0.68 J/m², against a bar of 0.45 and 0.60 for predicting no change"}}, "known_limit": "The work to part is the strained film's, while the metal's surface energy is the unstrained one. The contact angle, the cap on the work of adhesion and any interface energy therefore mix the two, and may be biased where the strain changes the film's area by over 5%, as it does in this cell. The size of that bias wasn't calculated.", "warnings": ["This face's ending names its highest atoms, or an ionic crystal's highest cation, which needn't make up its whole outer plane.", "To fit the cell, the film is strained by over 7% in one direction, far more than a thick film would hold. The work to part is that strained film's, while the metal's surface energy, which sets the contact angle and caps the work of adhesion, is the unstrained one."], "work_of_adhesion_J_per_m2": 0.86, "work_to_part_J_per_m2": 0.86, "work_to_part_before_sides_relax_J_per_m2": 1.07, "work_to_part_by_PET_MAD_J_per_m2": 0.55, "given_back_as_sides_relax_J_per_m2": {"film": 0.16, "ceramic": 0.05}, "contact_angle_degrees": 107, "metal_surface_energy_J_per_m2": 1.22, "ceramic_surface_energy_mean_of_both_faces_J_per_m2": 1.44, "first_layer_above_highest_ceramic_atom_angstrom": 2.57, "first_layer_to_nearest_ceramic_atom": {"Au–Sr": {"least_angstrom": 3.05, "mean_angstrom": 3.28, "film_atoms": 17, "film_atoms_near_the_least": 12, "near_means_within_angstrom": 0.35}, "Au–O": {"least_angstrom": 2.26, "mean_angstrom": 3.12, "film_atoms": 17, "film_atoms_near_the_least": 5, "near_means_within_angstrom": 0.35}, "Au–Zr": {"least_angstrom": 4.33, "mean_angstrom": 4.9, "film_atoms": 17, "film_atoms_near_the_least": 5, "near_means_within_angstrom": 0.35}}, "in_the_top_angstrom_of_a_cell_of_the_bare_face": "4 O and 4 Sr", "area_angstrom2": 134.3, "film_principal_strains": [0.0733, 0.0112], "angle_as_laid_between_film_shortest_in_plane_bond_and_face_shortest_repeat_degrees": 9.4, "k_mesh": [3, 2, 1], "electron_barrier_with_HSE06_edges_eV": 2.87, "ceramic_HSE06_gap_on_its_mesh_eV": 5.34, "barrier_range_over_the_middle_atoms_eV": 0.81, "barrier_definition": "The bulk's HSE06 conduction edge, lined up on the electrostatic potential at the slab's middle atoms, less the slab's r²SCAN+rVV10 Fermi level. The range is the span of those atoms' line-ups. That span is between single sites of a thin, relaxed slab, and isn't the mean's error. In 173 test designs the innermost atoms alone moved the mean by at most about 0.25 eV.", "bulk_HSE06_and_r2SCAN_edges_seconds_on_16_CPUs": 61, "crystals": ["SrZrO₃ is indexed in Pnma, with a = 5.824 Å, b = 8.187 Å, c = 5.776 Å, as DFT relaxed it. It started from the Crystallography Open Database's entry 1528398, which PET-MAD relaxed first."], "structure_relaxed_by_PET_MAD": {"cell_angstrom": [[0.0, -8.187, 0.0], [16.406, 0.0, 0.0], [0.0, 0.0, 27.322]], "elements": ["Sr", "Sr", "Sr", "Sr", "O", "O", "O", "O", "O", "O", "O", "O", "Sr", "Sr", "Sr", "Sr", "O", "O", "O", "O", "O", "O", "O", "O", "Zr", "Zr", "Zr", "Zr", "Zr", "Zr", "Zr", "Zr", "O", "O", "O", "O", "O", "O", "O", "O", "Sr", "Sr", "Sr", "Sr", "O", "O", "O", "O", "O", "O", "O", "O", "Sr", "Sr", "Sr", "Sr", "O", "O", "O", "O", "O", "O", "O", "O", "Zr", "Zr", "Zr", "Zr", "Zr", "Zr", "Zr", "Zr", "O", "O", "O", "O", "O", "O", "O", "O", "Au", "Au", "Au", "Au", "Au", "Au", "Au", "Au", "Au", "Au", "Au", "Au", "Au", "Au", "Au", "Au", "Au", "Au", "Au", "Au", "Au", "Au", "Au", "Au", "Au", "Au", "Au", "Au", "Au", "Au", "Au", "Au", "Au", "Au", "Au", "Au", "Au", "Au", "Au", "Au", "Au", "Au", "Au", "Au", "Au", "Au", "Au", "Au", "Au", "Au", "Au", "Au", "Au", "Au", "Au", "Au", "Au", "Au", "Au", "Au", "Au", "Au", "Au", "Au", "Au", "Au", "Au", "Au"], "positions_angstrom": [[14.416, -6.156, 12.015], [6.256, -6.133, 11.98], [10.081, -6.159, 12.022], [1.752, -6.155, 12.038], [12.56, -3.699, 12.002], [4.418, -3.784, 12.042], [12.489, -0.282, 12.028], [4.323, -0.409, 12.031], [16.194, -4.46, 12.009], [8.027, -4.424, 12.064], [16.209, -7.832, 12.012], [8.109, -7.79, 12.038], [10.599, -2.049, 11.9], [2.368, -2.091, 11.901], [14.462, -2.025, 11.877], [6.262, -2.068, 11.871], [8.542, -2.042, 10.428], [0.327, -2.048, 10.424], [10.317, -4.47, 10.245], [2.122, -4.456, 10.279], [10.316, -7.772, 10.187], [2.114, -7.807, 10.243], [12.786, -6.128, 10.171], [4.584, -6.15, 10.171], [8.281, -0.009, 10.053], [0.066, -0.018, 10.041], [8.282, -4.077, 10.05], [0.059, -4.081, 10.046], [12.365, -8.188, 10.024], [4.159, -8.21, 10.05], [12.38, -4.072, 10.032], [4.172, -4.098, 10.041], [11.924, -2.033, 9.717], [3.738, -2.061, 9.722], [14.422, -3.728, 9.721], [6.228, -3.739, 9.747], [14.415, -0.358, 9.751], [6.224, -0.354, 9.778], [16.217, -6.142, 9.616], [7.979, -6.128, 9.65], [10.238, -6.141, 8.07], [2.035, -6.141, 8.07], [14.284, -6.141, 8.014], [6.082, -6.141, 8.014], [8.586, -3.769, 7.916], [0.383, -3.769, 7.916], [8.586, -0.325, 7.916], [0.383, -0.325, 7.916], [12.092, -4.418, 7.914], [3.889, -4.418, 7.914], [12.092, -7.863, 7.914], [3.889, -7.863, 7.914], [14.596, -2.047, 7.815], [6.393, -2.047, 7.815], [10.456, -2.051, 7.576], [2.253, -2.051, 7.576], [12.546, -2.051, 6.148], [4.343, -2.051, 6.148], [14.458, -4.208, 6.286], [6.255, -4.208, 6.286], [14.457, -8.082, 6.282], [6.254, -8.082, 6.282], [8.42, -6.143, 6.198], [0.217, -6.143, 6.198], [12.399, -8.124, 5.964], [4.196, -8.124, 5.964], [8.329, -0.016, 5.985], [0.126, -0.016, 5.985], [8.323, -4.082, 5.985], [0.12, -4.082, 5.985], [12.395, -4.167, 5.963], [4.192, -4.167, 5.963], [16.303, -2.052, 5.69], [8.1, -2.052, 5.69], [10.363, -3.95, 5.731], [2.16, -3.95, 5.731], [10.367, -0.163, 5.724], [2.164, -0.163, 5.724], [12.426, -6.146, 5.5], [4.224, -6.146, 5.5], [8.72, -7.454, 14.804], [7.819, -12.563, 14.669], [6.813, -9.714, 14.972], [11.712, -7.862, 14.76], [10.697, -13.049, 14.938], [9.696, -10.24, 14.962], [14.582, -8.337, 14.909], [13.534, -5.43, 14.997], [12.63, -10.77, 14.88], [17.435, -8.844, 14.847], [16.455, -5.911, 14.96], [15.528, -11.243, 14.898], [20.36, -9.071, 14.735], [19.412, -6.309, 14.964], [18.361, -11.726, 14.91], [22.264, -6.841, 15.018], [21.234, -12.073, 14.673], [8.43, -9.028, 17.226], [7.547, -6.122, 17.125], [6.486, -11.543, 17.084], [11.352, -9.529, 17.163], [10.379, -6.711, 17.087], [9.338, -11.971, 17.192], [14.231, -10.047, 17.171], [13.243, -7.179, 17.19], [12.262, -12.412, 17.239], [17.141, -10.492, 17.196], [16.166, -7.633, 17.193], [15.182, -12.914, 17.22], [20.059, -10.923, 17.085], [19.051, -8.124, 17.155], [18.086, -5.206, 17.225], [21.909, -8.59, 17.224], [21.001, -5.578, 17.196], [8.113, -10.784, 19.455], [7.148, -7.894, 19.455], [6.183, -5.005, 19.455], [11.008, -11.266, 19.455], [10.043, -8.376, 19.455], [9.078, -5.486, 19.455], [13.903, -11.747, 19.455], [12.938, -8.858, 19.455], [11.973, -5.968, 19.455], [16.798, -12.229, 19.455], [15.833, -9.339, 19.455], [14.868, -6.45, 19.455], [19.693, -12.711, 19.455], [18.728, -9.821, 19.455], [17.763, -6.931, 19.455], [21.623, -10.302, 19.455], [20.658, -7.413, 19.455], [8.756, -7.252, 21.822], [7.791, -12.55, 21.822], [6.826, -9.66, 21.822], [11.651, -7.734, 21.822], [10.686, -13.032, 21.822], [9.721, -10.142, 21.822], [14.546, -8.216, 21.822], [13.581, -5.326, 21.822], [12.616, -10.624, 21.822], [17.441, -8.697, 21.822], [16.476, -5.808, 21.822], [15.511, -11.105, 21.822], [20.336, -9.179, 21.822], [19.371, -6.289, 21.822], [18.406, -11.587, 21.822], [22.266, -6.771, 21.822], [21.302, -12.068, 21.822]]}, "structure_relaxed_by_DFT": {"cell_angstrom": [[0.0, -8.187, 0.0], [16.406, 0.0, 0.0], [0.0, 0.0, 27.322]], "elements": ["Sr", "Sr", "Sr", "Sr", "O", "O", "O", "O", "O", "O", "O", "O", "Sr", "Sr", "Sr", "Sr", "O", "O", "O", "O", "O", "O", "O", "O", "Zr", "Zr", "Zr", "Zr", "Zr", "Zr", "Zr", "Zr", "O", "O", "O", "O", "O", "O", "O", "O", "Sr", "Sr", "Sr", "Sr", "O", "O", "O", "O", "O", "O", "O", "O", "Sr", "Sr", "Sr", "Sr", "O", "O", "O", "O", "O", "O", "O", "O", "Zr", "Zr", "Zr", "Zr", "Zr", "Zr", "Zr", "Zr", "O", "O", "O", "O", "O", "O", "O", "O", "Au", "Au", "Au", "Au", "Au", "Au", "Au", "Au", "Au", "Au", "Au", "Au", "Au", "Au", "Au", "Au", "Au", "Au", "Au", "Au", "Au", "Au", "Au", "Au", "Au", "Au", "Au", "Au", "Au", "Au", "Au", "Au", "Au", "Au", "Au", "Au", "Au", "Au", "Au", "Au", "Au", "Au", "Au", "Au", "Au", "Au", "Au", "Au", "Au", "Au", "Au", "Au", "Au", "Au", "Au", "Au", "Au", "Au", "Au", "Au", "Au", "Au", "Au", "Au", "Au", "Au", "Au", "Au"], "positions_angstrom": [[14.443, -6.104, 11.941], [6.247, -6.129, 11.885], [10.149, -6.174, 12.018], [1.728, -6.145, 11.985], [12.596, -3.68, 11.982], [4.448, -3.809, 12.032], [12.425, -0.31, 12.055], [4.323, -0.447, 12.046], [16.213, -4.437, 11.984], [8.028, -4.433, 12.056], [16.184, -7.832, 11.986], [8.133, -7.784, 12.073], [10.58, -2.123, 11.853], [2.335, -2.114, 11.848], [14.501, -2.025, 11.829], [6.274, -2.081, 11.812], [8.509, -2.042, 10.423], [0.303, -2.045, 10.397], [10.318, -4.437, 10.273], [2.126, -4.413, 10.26], [10.308, -7.795, 10.19], [2.113, -7.856, 10.252], [12.722, -6.138, 10.185], [4.529, -6.161, 10.158], [8.294, -0.018, 10.018], [0.063, -0.02, 10.014], [8.291, -4.082, 10.016], [0.063, -4.072, 10.005], [12.354, -8.201, 9.992], [4.145, -8.218, 10.024], [12.388, -4.073, 10.004], [4.169, -4.104, 10.001], [11.94, -2.033, 9.697], [3.787, -2.066, 9.71], [14.421, -3.762, 9.711], [6.233, -3.78, 9.746], [14.395, -0.338, 9.76], [6.23, -0.32, 9.811], [16.23, -6.14, 9.637], [7.986, -6.139, 9.68], [10.238, -6.141, 8.07], [2.035, -6.141, 8.07], [14.284, -6.141, 8.014], [6.082, -6.141, 8.014], [8.586, -3.769, 7.916], [0.383, -3.769, 7.916], [8.586, -0.325, 7.916], [0.383, -0.325, 7.916], [12.092, -4.418, 7.914], [3.889, -4.418, 7.914], [12.092, -7.863, 7.914], [3.889, -7.863, 7.914], [14.596, -2.047, 7.815], [6.393, -2.047, 7.815], [10.456, -2.051, 7.576], [2.253, -2.051, 7.576], [12.546, -2.051, 6.148], [4.343, -2.051, 6.148], [14.458, -4.208, 6.286], [6.255, -4.208, 6.286], [14.457, -8.082, 6.282], [6.254, -8.082, 6.282], [8.42, -6.143, 6.198], [0.217, -6.143, 6.198], [12.399, -8.124, 5.964], [4.196, -8.124, 5.964], [8.329, -0.016, 5.985], [0.126, -0.016, 5.985], [8.323, -4.082, 5.985], [0.12, -4.082, 5.985], [12.395, -4.167, 5.963], [4.192, -4.167, 5.963], [16.303, -2.052, 5.69], [8.1, -2.052, 5.69], [10.363, -3.95, 5.731], [2.16, -3.95, 5.731], [10.367, -0.163, 5.724], [2.164, -0.163, 5.724], [12.426, -6.146, 5.5], [4.224, -6.146, 5.5], [8.313, -7.776, 14.33], [7.862, -12.592, 14.395], [6.656, -9.979, 14.878], [12.046, -8.36, 14.327], [10.697, -12.843, 14.733], [9.591, -10.249, 14.768], [14.831, -8.304, 14.67], [13.39, -5.682, 14.82], [12.903, -11.099, 14.608], [17.606, -8.84, 14.632], [16.375, -5.872, 14.796], [15.694, -11.125, 14.696], [20.504, -8.801, 14.398], [19.285, -6.286, 14.806], [18.369, -11.756, 14.74], [22.241, -6.561, 14.9], [21.134, -12.111, 14.374], [8.41, -8.946, 16.942], [7.836, -6.165, 16.766], [6.471, -11.806, 16.856], [11.35, -9.618, 16.855], [10.476, -6.99, 16.201], [9.328, -11.942, 16.984], [14.231, -10.063, 16.894], [13.201, -7.32, 16.955], [12.235, -12.488, 17.014], [17.191, -10.474, 16.971], [16.193, -7.646, 16.981], [15.082, -12.892, 16.942], [20.164, -10.886, 16.782], [19.096, -8.168, 16.91], [17.975, -5.188, 17.009], [21.917, -8.525, 16.935], [20.849, -5.583, 16.999], [8.074, -10.788, 19.162], [7.109, -7.899, 19.162], [6.144, -5.009, 19.162], [10.969, -11.27, 19.162], [10.004, -8.38, 19.162], [9.039, -5.491, 19.162], [13.864, -11.752, 19.162], [12.9, -8.862, 19.162], [11.934, -5.972, 19.162], [16.76, -12.233, 19.162], [15.795, -9.344, 19.162], [14.83, -6.454, 19.162], [19.655, -12.715, 19.162], [18.69, -9.825, 19.162], [17.725, -6.936, 19.162], [21.585, -10.307, 19.162], [20.62, -7.417, 19.162], [8.718, -7.257, 21.529], [7.753, -12.554, 21.529], [6.788, -9.665, 21.529], [11.613, -7.738, 21.529], [10.648, -13.036, 21.529], [9.683, -10.146, 21.529], [14.508, -8.22, 21.529], [13.543, -5.33, 21.529], [12.578, -10.628, 21.529], [17.403, -8.702, 21.529], [16.438, -5.812, 21.529], [15.473, -11.11, 21.529], [20.298, -9.183, 21.529], [19.333, -6.293, 21.529], [18.368, -11.591, 21.529], [22.228, -6.775, 21.529], [21.263, -12.073, 21.529]]}, "run_times": ["search of a film's placings with PET-MAD (148 atoms): 124 s on 16 vCPUs (AMD EPYC).", "r²SCAN+rVV10 relaxation of a slab, 5 runs (68 to 148 atoms): 121 to 1,787 s each on 16 vCPUs (AMD EPYC, Intel Xeon).", "r²SCAN+rVV10 levels of a slab (148 atoms): 211 s on 16 vCPUs (AMD EPYC)."]}